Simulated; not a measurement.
{"formula": "Ba2AgGa4Al3", "space_group": "P-4m2", "property": "orbital make-up of the electronic states", "method": {"name": "r²SCAN, with Löwdin's projections of the states", "program": "our DFT code", "known_error": "In our tests on 61 crystals, our DFT code and VASP agreed within 0.05 eV on a centre and 1 point on a share nine times in ten, but another choice of orbitals often changes a share by 10 to 60% of itself, and typically moves a centre by 0.1 eV, or by 0.3 for an early metal's d and 0.7 for a metal's p."}, "notes": ["Our DFT code projects the states on free atoms' orbitals, made orthogonal by Löwdin's method, and our own script averages over energy, so counts and shares are approximate.", "A shell's centre is the mean energy of the middle 80% of its filled states, over all its element's atoms, and its marks are the means around their 10% and 90% points. Its count includes its share of the bonds, so a formally empty shell has one too.", "Energies are from the Fermi level, and states are counted down to −12 eV, or −17 for Ba 5p, Ga 4s, Ga 4p and Al 3p. A shell may have gaps between its marks, so its centre is a mean and needn't be a level. Weight in a distant band can pull a mark far out, and the centre too.", "Densities of states are of both spins, and are converged to about 5%, except beside narrow peaks and in dips. Those at the Fermi level are averaged over about 0.1 eV, so beside a steep edge they take in its tail.", "The rest of the states lies in shells that aren't named, such as most elements' outer s, or in no orbital, as between the atoms. Most metals' empty p shells aren't projected on, so their neighbours' counts and shares take in part of that weight.", "The empty d shell of Ba is projected on for the shares, and not for the counts.", "The d shell of Ba is wide enough to take in part of the neighbours' states, so its weight at the Fermi level can be too high.", "These states are calculated without spin–orbit coupling, which would split Ba 5p."], "values": {"filled_shells": {"Ba 5p": {"electrons_per_atom": 5.9, "centre_eV": -13.41, "lower_mark_eV": -13.6, "upper_mark_eV": -12.1}, "Ag 4d": {"electrons_per_atom": 9.8, "centre_eV": -4.95, "lower_mark_eV": -5.7, "upper_mark_eV": -4.0}, "Ga 4s": {"electrons_per_atom": 1.2, "centre_eV": -6.28, "lower_mark_eV": -8.6, "upper_mark_eV": -2.1}, "Ga 4p": {"electrons_per_atom": 2.5, "centre_eV": -2.57, "lower_mark_eV": -7.2, "upper_mark_eV": -0.4}, "Al 3p": {"electrons_per_atom": 2.3, "centre_eV": -3.09, "lower_mark_eV": -8.4, "upper_mark_eV": -0.7}}, "states_at_the_fermi_level_per_eV_per_atom": 0.35, "mean_states_per_eV_per_atom_in_ranges_from_the_fermi_level": {"−1.5 to 0 eV": 0.47, "−0.3 to 0 eV": 0.36, "0 to 0.3 eV": 0.33, "0 to 1.5 eV": 0.28}, "shares_at_the_fermi_level_percent": {"Ga 4p": 44, "Ba 5d": 22, "Al 3p": 19, "Ga 4s": 6, "Ag 4d": 2, "the rest": 7}, "states_at_the_fermi_level_per_eV_per_atom_of_its_element": {"Ba 5d": 0.38, "Ag 4d": 0.082, "Ga 4s": 0.049, "Ga 4p": 0.39, "Al 3p": 0.22}}, "structure": {"cell": {"a": 4.553, "c": 11.035}, "sites": [["Ba", "2g", 0, 0.5, 0.2536], ["Ag", "1a", 0, 0, 0], ["Ga", "1c", 0.5, 0.5, 0.5], ["Ga", "1d", 0, 0, 0.5], ["Ga", "2g", 0, 0.5, 0.8701], ["Al", "1b", 0.5, 0.5, 0], ["Al", "2g", 0, 0.5, 0.6278]], "relaxed_in": "r²SCAN", "starting_structure": "a calculated one from the Alexandria database"}, "ground_state": {"method": "r²SCAN", "program": "our DFT code", "energy_above_hull_meV_per_atom": 35, "magnetic_order": "none"}, "notes_on_the_results": {"notes": ["Within 1.5 eV of the Fermi level the density of states, per eV and atom and averaged over about 0.1 eV, is highest (0.65) at the lower end of that range. Within 1.5 eV of the Fermi level it is lowest (0.15) at +0.55 eV."]}, "run_times": {"this_property": ["Our DFT code, r²SCAN single point with density of states, 2 runs (10 atoms, 256 k-points, 1,350-point k-mesh for the density of states): 18 to 30 s each on 16 vCPUs (AMD EPYC).", "Of these, the runs added for the analysis of the shells (methods run: r²SCAN) used 4.8 vCPU-minutes.", "Of these, the runs added for the analysis of the Fermi level (methods run: r²SCAN) used 8.0 vCPU-minutes.", "A calculation may also rest on runs that weren't added for it."]}}